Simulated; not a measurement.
{"formula": "AgGaO2", "space_group": "R-3m", "property": "relaxed structure and ground state", "method": {"name": "r²SCAN0", "program": "dft", "in_general": "The crystal is relaxed with density functional theory in a plane-wave PAW code, using r²SCAN0, a hybrid of r²SCAN with a quarter of exact exchange, with spin. DFT starts from a learned potential's guess (PET-MAD or PET-OMat) where that lies near the starting structure, and from the starting structure too where the guess goes far. A few collinear magnetic orders are tried wherever a moment survives, and the relaxation keeps the starting symmetry unless such an order lowers it. All this is at 0 K, for perfectly ordered crystals, without zero-point energy, spin–orbit coupling, a Hubbard U or long-range dispersion forces. Here r²SCAN relaxes each crystal first and searches its magnetic orders. r²SCAN0 then relaxes it again on a coarser k-mesh, and its energy is corrected to the usual mesh by the change that r²SCAN shows between the two. In HSE06, where we tested it, that leaves an error of about 2 meV per atom in an insulator, and up to 20 in a metal. Where both functionals give a crystal no moments and a gap of over 0.15 eV, and r²SCAN shows that the coarser mesh displaces its structure, that is corrected in the same way.", "caveats": ["Here k is in the reciprocal axes of the conventional cell. r²SCAN0 is meant for wide gaps. In our tests, those that it put under 5 eV were 0.8 eV too wide on average."]}, "structure": {"cell": {"a": 2.968, "c": 18.495}, "sites": [["Ag", "3a", 0, 0, 0], ["Ga", "3b", 0, 0, 0.5], ["O", "6c", 0, 0, 0.1129]], "relaxed_in": "r²SCAN0", "starting_structure": "a calculated one from the Open Quantum Materials Database", "before_relaxation": {"space_group": "R-3m", "cell": {"a": 2.991, "c": 18.741}, "sites": [["Ag", "3a", 0, 0, 0], ["Ga", "3b", 0, 0, 0.5], ["O", "6c", 0, 0, 0.1125]]}}, "values": {"volume_Å3_per_atom": 11.76, "density_g_per_cm3": 7.4, "formation_energy_eV_per_atom": -1.443, "band_gap_eV": 3.14, "least_direct_gap_eV": 4.64, "magnetic_order": "none"}, "notes_on_the_results": {"notes": ["Relaxed AgGaO₂: space group R-3m, 4 atoms in the primitive cell, 11.76 Å³ per atom, 7.40 g/cm³", "Neighbours: Ag has 2 O at 2.09 Å (180° apart) and 6 Ag at 2.97 Å. Ga has 6 O at 1.98 Å [GaO₆ octahedron, angles 83 to 97°]. O has 3 Ga at 1.98 Å and 1 Ag at 2.09 Å. The shortest Ga–Ga distance is 2.97 Å and Ag–Ga 3.53 Å.", "Formation energy: −1.443 eV per atom, from fcc Ag (space group Fm-3m), α-Ga (space group Cmce) and O₂ molecules.", "Magnetism: no moments. No lower state with moments came from a search in r²SCAN.", "r²SCAN had relaxed the crystal to 11.97 Å³ per atom.", "Band gap (r²SCAN0): 3.14 eV, indirect, from the zone-boundary point k = (0, 0.5, 1) to Γ. The least direct gap is 4.64 eV, at Γ. On this structure r²SCAN's gap is 1.17 eV, and its least direct gap is 2.44 eV. Here k is in the reciprocal axes of the conventional cell. r²SCAN0 is meant for wide gaps. In our tests, those that it put under 5 eV were 0.8 eV too wide on average."]}, "run_times": {"this_calculation": ["r²SCAN single point, 7 runs: from 3 s (4 atoms, 200 k-points, light settings) to 6 s (8 atoms, 100 k-points, spin-polarised, light settings) on 4 vCPUs, summing to 31 s.", "r²SCAN relaxation (4 atoms, 256 k-points, 6 steps): 5 s on 4 vCPUs (Intel Xeon 6975P-C).", "r²SCAN0 relaxation (4 atoms, 100 k-points, 5 steps): 28 s on 16 vCPUs (Intel Xeon).", "r²SCAN single point with band energies, 2 runs (4 atoms, 256 k-points): 5 s (bands at 21 k-points) and 8 s (bands at 150 k-points) on 4 vCPUs (Intel Xeon).", "r²SCAN0 single point (4 atoms, 432 k-points): 7 s on 16 vCPUs (Intel Xeon).", "Together these used 13 vCPU-minutes."]}}